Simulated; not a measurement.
{"formula": "CaSb2O4", "space_group": "C2/m", "property": "surface energy and band edges", "of": {"face": "(1 0 0)", "termination": "Sb, with SbO2 at 0.21 Å beneath it as cut"}, "method": {"name": "r²SCAN+rVV10 on a slab, with HSE06 for the band edges that are marked so", "program": "dft", "known_error": "In our tests on ten faces, ionisation energies were on average 0.4 eV off in HSE06 and 0.8 in r²SCAN, and up to 1.1 and 1.7 too low (MgO), and seven faces' affinities 0.3 and 0.4 eV off on average, and up to 0.9 and 1.2; the surface energy is untested."}, "notes": ["Layers, chains or molecules can stay where the learned potential left them, with forces under the limit, so the outer atoms' moves are unsure.", "The cut breaks no bond between nearest neighbours.", "The slab is bare and stoichiometric. A learned potential (PET-OMat) chose its cut and starting positions, from which r²SCAN+rVV10 relaxed it, with its middle held. A reconstruction may have been missed.", "The values leave out spin–orbit coupling.", "The remaining notes are on the crystal's structure and ground state.", "The gap in r²SCAN+rVV10 is typically 20 to 30% too narrow, by our tests."], "caution": "The crystal's structure or ground state is in some doubt; see the notes after the results.", "structure": {"cell": {"a": 18.975, "b": 4.083, "c": 5.958, "beta": 96.84}, "sites": [["Ca", "4i", 0.2413, 0, 0.2537], ["Sb", "4i", 0.0986, 0, 0.8411], ["Sb", "4i", 0.4127, 0, 0.708], ["O", "4i", 0.1007, 0, 0.1866], ["O", "4i", 0.2, 0, 0.8623], ["O", "4i", 0.3137, 0, 0.5929], ["O", "4i", 0.4046, 0, 0.0474]], "relaxed_in": "r²SCAN+rVV10", "starting_structure": "a guess, made by putting other elements into another crystal's structure, and relaxing or resizing it with learned potentials", "slab": {"atoms": 42, "thickness_A": 28.3, "surface_cell": {"a": 4.08, "b": 5.96, "gamma": 90.0}}}, "values": {"surface_energy_J_per_m2": 0.16, "cleavage_energy_meV_per_A2": 20.4, "ionisation_energy_eV": 5.22, "electron_affinity_eV": 2.18, "ionisation_energy_hse06_eV": 5.54, "electron_affinity_hse06_eV": 1.87, "gap_at_face_eV": 3.04, "tensile_surface_stress_averaged_over_directions_N_per_m": -0.1, "outer_atoms_move_out_from_slab_middle_A": {"Sb": 0.01}}, "ground_state": {"method": "r²SCAN+rVV10", "program": "dft", "energy_above_hull_meV_per_atom": 16, "magnetic_order": "none"}, "notes_on_the_results": {"notes": ["The remaining notes are on the crystal's structure and ground state.", "Learned potentials relaxed some other structures of this formula and put them higher, and DFT didn't calculate them, so one may still be lower."]}, "run_times": {"this_property": ["The learned potential PET-OMat, first guess at the structure, which DFT may not use (14 atoms): 13 s on 4 vCPUs (AMD EPYC).", "The learned potential PET-OMat, screening and relaxations of candidate slabs, 3 runs (at most 128 atoms): from 1.8 min (1 face) to 5.5 min (15 faces) on 16 vCPUs, summing to 12 min.", "r²SCAN+rVV10 relaxation in a fixed cell, 6 runs (cell with vacuum): from 16 s (28 atoms, 12 k-points, 5 steps) to 58 s (84 atoms, 4 k-points, 6 steps) on 16 vCPUs (AMD EPYC), summing to 3.2 min.", "r²SCAN+rVV10 single point, 8 runs: from 10 s (28 atoms, 20 k-points, cell with vacuum) to 52 s (84 atoms, 10 k-points, cell with vacuum) on 16 vCPUs (AMD EPYC), summing to 3.1 min.", "r²SCAN+rVV10 single point, 4 runs: from 13 s (14 atoms, 60 k-points) to 32 s (42 atoms, 3 k-points, cell with vacuum) on 4 vCPUs (AMD EPYC), summing to 74 s.", "r²SCAN+rVV10 single point with band energies, 3 runs (cell with vacuum): from 42 s (42 atoms, 20 k-points, bands at 33 k-points) to 1.8 min (84 atoms, 10 k-points, bands at 14 k-points) on 16 vCPUs (AMD EPYC), summing to 4.1 min.", "r²SCAN+rVV10 single point with band energies, 2 runs (14 atoms, bands at 1 k-point): 8 s (25 k-points) and 9 s (35 k-points) on 4 vCPUs (AMD EPYC).", "HSE06 single point with band energies (14 atoms, 25 k-points, bands at 9 k-points): 20 s on 16 vCPUs (AMD EPYC).", "HSE06 single point, 3 runs (cell with vacuum): from 27 s (28 atoms, 9 k-points) to 94 s (56 atoms, 3 k-points) on 16 vCPUs (AMD EPYC), summing to 2.9 min.", "Together these used 7.0 vCPU-hours.", "These runs were for 3 cuts of its faces together."]}}